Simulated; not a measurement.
{"formula": "Nd2O2(CN2)", "space_group": "P-3m1", "property": "Seebeck coefficient against doping and temperature", "of": {"carriers": "holes"}, "method": {"name": "Boltzmann equation at a constant relaxation time, on HSE06's bands without spin–orbit coupling, as our own script fitted them to its levels and r²SCAN's", "program": "Our DFT code and BoltzTraP2 26.3.1", "known_error": "In our only tests with gaps over 1 eV in r²SCAN, on three oxides and TiCoSb, whose gaps reach 2.2 eV, it fell short of all 14 measured coefficients, typically by a third. Those tests were with spin–orbit coupling. Our checks add no k-points between the lines that a note describes, so a value can occasionally be off by several times what they show, above all where many bands cross near an edge, as in a supercell."}, "notes": ["Each mass is that of one parabolic band with as many holes and the same conductivity or Seebeck coefficient.", "The values without an axis are for grains of all orientations side by side.", "While one sign of carrier conducts, the coefficient depends on how the relaxation time changes with energy, and not on its length. The second set of values has scattering in proportion to the density of states, which in doped crystals missed measurements by more, nearly always falling short, and sometimes had the wrong sign.", "Doping only moves the Fermi level in the static crystal's bands, which is crude at 10²¹ per cm³. Phonon drag and polarons are left out, and whether the crystal can be so doped or so heated isn't calculated.", "The remaining notes are on the crystal's structure and ground state.", "Nd is calculated as trivalent, with its 4f electrons held in the core, so their moment and levels are left out. Its PAW file is pslibrary's, regenerated with an added f projector that was set by agreement with VASP.", "The gap in r²SCAN is usually too narrow, but the 4f levels that are left out, above all Pr's and Tb's, can really lie inside a wide gap, and make the real one narrower still."], "caution": "Some of these results are doubtful; see the notes after them.", "values": {"net_doping_per_cm3": [1e+18, 1e+19, 1e+20, 1e+21], "seebeck_coefficient_microvolt_per_K": {"300 K": [722, 524, 326, 139], "600 K": [803, 605, 407, 214], "900 K": [848, 650, 451, 256]}, "seebeck_coefficient_with_scattering_by_density_of_states_microvolt_per_K": {"300 K": [694, 495, 298, 110], "600 K": [761, 562, 364, 170], "900 K": [804, 606, 408, 212]}, "seebeck_coefficient_by_axis_microvolt_per_K": {"a": {"300 K": [723, 524, 326, 135], "600 K": [786, 587, 389, 192], "900 K": [820, 621, 423, 225]}, "c": {"300 K": [721, 523, 326, 147], "600 K": [830, 632, 435, 246], "900 K": [882, 683, 485, 289]}}, "conductivity_over_relaxation_time_1e18_per_ohm_m_s": {"300 K": [0.0098, 0.098, 0.98, 10], "600 K": [0.0097, 0.097, 0.97, 9.7], "900 K": [0.0091, 0.091, 0.91, 9.0]}, "conductivity_over_relaxation_time_by_axis_1e18_per_ohm_m_s": {"a": {"300 K": [0.0094, 0.094, 0.95, 9.8], "600 K": [0.0088, 0.088, 0.88, 8.5], "900 K": [0.0074, 0.074, 0.74, 7.0]}, "c": {"300 K": [0.01, 0.1, 1.0, 11], "600 K": [0.011, 0.12, 1.2, 12], "900 K": [0.013, 0.13, 1.3, 13]}}, "fermi_level_below_the_valence_band_top_eV": {"300 K": [-0.16, -0.1, -0.04, 0.05], "600 K": [-0.36, -0.24, -0.12, 0.01], "900 K": [-0.59, -0.41, -0.23, -0.04]}, "conductivity_mass_in_electron_masses": {"300 K": [2.9, 2.9, 2.9, 2.8], "600 K": [2.9, 2.9, 2.9, 2.9], "900 K": [3.1, 3.1, 3.1, 3.1]}, "seebeck_mass_in_electron_masses": {"300 K": [5.9, 5.9, 5.8, 5.5], "600 K": [5.5, 5.5, 5.5, 5.4], "900 K": [5.2, 5.2, 5.2, 5.1]}, "highest_power_factor_over_relaxation_time_1e10_W_per_m_K2_s": {"300 K": 19, "600 K": 44, "900 K": 59}, "doping_at_that_power_factor_per_cm3": {"300 K": 9e+20, "600 K": 1e+21, "900 K": 1e+21}, "seebeck_coefficient_at_that_power_factor_microvolt_per_K": {"300 K": 145, "600 K": 214, "900 K": 256}, "gap_of_these_bands_eV": 4.97}, "structure": {"cell": {"a": 3.904, "c": 8.341}, "sites": [["Nd", "2d", "1/3", "2/3", 0.3193], ["C", "1a", 0, 0, 0], ["O", "2d", "1/3", "2/3", 0.6034], ["N", "2c", 0, 0, 0.1473]], "relaxed_in": "r²SCAN", "starting_structure": "a calculated one from the Materials Project"}, "ground_state": {"method": "r²SCAN", "program": "our DFT code", "energy_above_hull_meV_per_atom": 0, "magnetic_order_without_4f_moments": "none"}, "notes_on_the_results": {"notes": ["The bands are r²SCAN's, corrected by a fit to HSE06's own levels at 60 k-points. Near the edges the fit misses a point that is left out of it by about 1 meV, on average.", "The bands have a gap of 4.97 eV, against a gap of 4.13 eV in r²SCAN. The 4f electrons of Nd are held in the core. That leaves out their moments, which would scatter the carriers, and their levels, which may lie in the gap and trap them.", "Within 0.3 eV of their top, the valence bands have maxima at Γ (one valley, shared by 2 bands).", "These bands leave out spin–orbit coupling, which our DFT code can't give with the PAW files that we made to hold 4f in the core. It would change the coefficient wherever it splits or moves a band's edge, and may well split the holes', which several bands share. In VASP's r²SCAN, the bands have a gap of 4.11 eV with it, and a gap of 4.14 eV without.", "The sums count the calculated bands' states within 1.2 eV of the band edges, with BoltzTraP2's limit on the Fermi function's argument (fd._FD_XMAX) set to 60. For the second set, our script finds the mean squared velocity at each energy in bins of 0.005 meV, on up to eight randomly shifted k-meshes.", "BoltzTraP2 interpolated the bands from 933 k-points that symmetry leaves distinct, and misses further points near the edges by about 1 meV. The crystal's lattice planes lie up to 8.3 Å apart, so each k-point near a band edge was put on a line of 16 across the zone, at right angles to those planes. As a check, the sums were repeated with lines of half as many, and with a Fourier series that is smoother from one line to the next, each time with other random shifts. That changes the given tables of Seebeck coefficients and conductivities by 4% or less, with a coefficient's size taken as at least 86 μV/K and at most 500.", "The highest power factor is sought among the dopings of 10¹⁷ to 10²¹ per cm³ that give the coefficient the carriers' own sign, and leave the Fermi level within 0.5 eV of the gap. At 600 and 900 K it is still rising at one of those limits.", "The remaining notes are on the crystal's structure and ground state.", "An estimate puts this formula's other structure higher. It rests on a stored DFT result in VASP's r²SCAN, shifted by a fit to the scale of our DFT code's r²SCAN. Only the shift depends on a structure that a learned potential relaxed."]}, "run_times": {"this_property": ["Our DFT code, r²SCAN single point with band energies, 4 runs (7 atoms, 108 k-points): from 4 s (bands at 11 k-points) to 10 s (bands at 153 k-points) on 4 vCPUs (Intel Xeon), summing to 26 s.", "Gaussian-process model of a hybrid's correction to the bands, 3 runs: 1 s each on 4 vCPUs (AMD EPYC), summing to 3 s.", "Our DFT code, HSE06 single point with band energies, 2 runs (7 atoms, 75 k-points, light settings): 98 s (bands at 20 k-points) and 2.0 min (bands at 28 k-points) on 16 vCPUs (AMD EPYC).", "Our DFT code, r²SCAN single point with band energies, 4 runs (7 atoms, 108 k-points): from 6 s (bands at 198 k-points) to 8 s (bands at 199 k-points) on 16 vCPUs (Intel Xeon), summing to 27 s.", "BoltzTraP2, band interpolation and Boltzmann transport, 3 runs (7 atoms, 5 bands): from 26 s to 33 s (both of those: 933 irreducible k-points) on 4 vCPUs (Intel Xeon), summing to 87 s.", "BoltzTraP2, band interpolation and search for valleys (7 atoms, 5 bands, 146 irreducible k-points): 4 s on 4 vCPUs (Intel Xeon).", "Together these used 73 vCPU-minutes."]}}